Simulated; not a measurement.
{"formula": "Na4MgF6", "space_group": "R-3c", "property": "relaxed structure and formation energy", "method": {"name": "r²SCAN", "program": "dft", "known_error": "On oxides and halides in our tests, it missed measured formation enthalpies by 0.07 eV per atom and volumes by 1% on average. Its competing phases and elements may have used any of our builds. Put on one zero, their energies agreed within 0.13 meV per atom in nine of ten, but about one magnetic run in fifty ended in another state."}, "notes": ["A learned potential took the relaxation's first steps, and DFT finished it. No distortion of lower symmetry was looked for, except any that an order of spins or orbitals brings, so the crystal may be unstable against one.", "The hull is built from a list of measured and predicted phases of these elements, in the same method. Most of those were relaxed by a learned potential and then loosely by DFT, which in a few left the potential's cell as it was.", "A label such as Na1 counts that element's sites, in the structure's order.", "The formation energy is relative to bcc Na, hcp Mg and F₂ molecules.", "Our list of phases has no other structure of this formula, so none was compared.", "The gap of a halide in r²SCAN is typically 25 to 35% too narrow, by our tests."], "values": {"formation_energy_eV_per_atom": -3.155, "energy_above_hull_meV_per_atom": 52, "cohesive_energy_eV_per_atom": 4.18, "band_gap_eV": 7.16, "gap_is_direct": false, "least_direct_gap_eV": 7.27, "density_g_per_cm3": 2.88, "volume_Å3_per_atom": 12.06, "magnetic_order": "none", "dimensions_of_bonding": 3, "is_polar": false, "nearest_neighbours_Å": {"Mg–F": 1.96, "Na–F": 2.26}, "neighbours": {"Na1": "6 F at 2.26 Å [distorted NaF₆ trigonal prism]", "Na2": "8 F at 2.33 to 2.74 Å", "Mg": "6 F at 1.96 Å [MgF₆ octahedron]", "F": "1 Mg at 1.96 Å and 5 Na at 2.26 to 2.74 Å"}, "shortest_distances_of_other_pairs_Å": {"Na–Mg": 2.75, "Na–Na": 3.24}, "lowest_mixture_of_other_formulas": [{"formula": "NaF", "space_group": "Fm-3m", "share_of_atoms": 0.545, "formation_energy_eV_per_atom": -2.951, "structure_is_from": "the Materials Project"}, {"formula": "NaMgF3", "space_group": "Pnma", "share_of_atoms": 0.455, "formation_energy_eV_per_atom": -3.513, "structure_is_from": "the Materials Project"}], "energy_above_that_mixture_meV_per_atom": 52}, "structure": {"cell": {"a": 9.135, "c": 11.014}, "sites": [["Na", "6a", 0, 0, 0.25], ["Na", "18e", 0.3545, 0, 0.25], ["Mg", "6b", 0, 0, 0], ["F", "36f", 0.0329, 0.1887, 0.3958]], "relaxed_in": "r²SCAN", "before_relaxation": {"source": "a calculated one from the Alexandria database", "space_group": "R-3c", "cell": {"a": 9.348, "c": 11.211}, "sites": [["Na", "6a", 0, 0, 0.25], ["Na", "18e", 0.3491, 0, 0.25], ["Mg", "6b", 0, 0, 0], ["F", "36f", 0.0353, 0.1885, 0.3961]]}}, "notes_on_the_results": {"notes": ["Through its 6 F, Na1 shares faces with 2 Mg, edges with 9 Na, and corners with 6 Na (Na–F–Na 166°). Through its 8 F, Na2 shares faces with 4 Na and 2 Mg, edges with 7 Na, and corners with 6 Na and 2 Mg. Through its 6 F, Mg shares faces with 8 Na, and corners with 6 Na.", "The relaxed crystal is itself among the listed phases, one from Alexandria.", "No moments survive from a start with parallel spins.", "The band gap is indirect, from a point near k = (0, 0.58, 0.42) to Γ. The least direct gap lies at Γ. Here k is in the reciprocal axes of the conventional cell."]}, "run_times": {"relaxation_and_ground_state": ["The learned potential PET-MAD, first guess at the structure, which DFT may not use (22 atoms): 14 s on 4 vCPUs (Intel Xeon).", "r²SCAN single point, 2 runs (22 atoms): 10 s (32 k-points, spin-polarised) and 12 s (128 k-points) on 4 vCPUs (Intel Xeon 6975P-C).", "r²SCAN relaxation (22 atoms, 32 k-points, 6 steps): 11 s on 4 vCPUs (Intel Xeon 6975P-C).", "r²SCAN single point with band energies, 2 runs (22 atoms, 32 k-points): 9 s (bands at 36 k-points) and 13 s (bands at 18 k-points) on 4 vCPUs.", "Together these used 4.6 vCPU-minutes."]}}